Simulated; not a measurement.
{"formula": "CuGa3As2Se2", "space_group": "P-4m2", "property": "shifts of the vibrations at Γ with pressure", "method": {"name": "harmonic modes at Γ, from force constants by perturbation theory in r²SCAN, in cells with 1% less and more volume, with the shape and atoms relaxed", "program": "The DFT code, with our own scripts for the modes and their slopes", "known_error": "In our tests on 14 insulators without moments, half of 62 measured slopes, all under 10 cm⁻¹ per GPa, were met within 0.4, and nine in ten within 1.1."}, "notes": ["A Grüneisen parameter is −d ln ν/d ln V, and a slope is that times the frequency over the bulk modulus, both at zero pressure and 0 K.", "In our tests, two codes' Grüneisen parameters differed by up to 0.15 for lines above 170 cm⁻¹, and mostly by up to 0.4 for those from 90 to 150, and none under 90 was compared. For a line near 90 cm⁻¹ that pressure softens fast, they were −5.9 and −4.4.", "Polar modes are taken at their transverse frequencies.", "The remaining notes are on the crystal's structure and ground state.", "r²SCAN puts Cu's and Ag's filled d levels too high, so such a compound's gap is typically 0.6 to 1.1 eV too narrow, and can close."], "structure": {"cell": {"a": 3.976, "c": 11.282}, "sites": [["Cu", "1a", 0, 0, 0], ["Ga", "1d", 0, 0, 0.5], ["Ga", "2f", 0.5, 0.5, 0.2484], ["As", "2g", 0, 0.5, 0.3737], ["Se", "2g", 0, 0.5, 0.8801]], "relaxed_in": "r²SCAN", "starting_structure": "a calculated one, made by putting other elements into a structure from the Materials Project or the Crystallography Open Database and relaxing it with the learned potential PET-OMat"}, "values": {"highest_mode_slope_cm-1_per_GPa": 4.2, "highest_mode_gruneisen_parameter": 1.06, "least_gruneisen_parameter_of_modes_from_50_cm-1": -0.8, "modes": [{"frequency_cm-1": 59, "symmetry": "E", "allowed_in": "Raman and infrared", "gruneisen_parameter": -0.5, "slope_cm-1_per_GPa": -0.4, "kinetic_energy_and_motion": "Cu 44%, Se 31%"}, {"frequency_cm-1": 67, "symmetry": "E", "allowed_in": "Raman and infrared", "gruneisen_parameter": -0.3, "slope_cm-1_per_GPa": -0.3, "kinetic_energy_and_motion": "Ga 55%, As 30%, Se 16%"}, {"frequency_cm-1": 79, "symmetry": "E", "allowed_in": "Raman and infrared", "gruneisen_parameter": -0.8, "slope_cm-1_per_GPa": -0.9, "kinetic_energy_and_motion": "Ga 57%, As 26%, Se 16%"}, {"frequency_cm-1": 119, "symmetry": "A1", "allowed_in": "Raman", "gruneisen_parameter": 1.6, "slope_cm-1_per_GPa": 2.7, "kinetic_energy_and_motion": "Se 42%, Ga 40%, As 19%"}, {"frequency_cm-1": 119, "symmetry": "B2", "allowed_in": "Raman and infrared", "gruneisen_parameter": 1.6, "slope_cm-1_per_GPa": 2.7, "kinetic_energy_and_motion": "Cu 54%, As 21%, Ga 16%"}, {"frequency_cm-1": 171, "symmetry": "B2", "allowed_in": "Raman and infrared", "gruneisen_parameter": 1.99, "slope_cm-1_per_GPa": 4.8, "kinetic_energy_and_motion": "Se 42%, Cu 35%, Ga 17%; stretches Cu–Se"}, {"frequency_cm-1": 187, "symmetry": "E", "allowed_in": "Raman and infrared", "gruneisen_parameter": 2.7, "slope_cm-1_per_GPa": 7.1, "kinetic_energy_and_motion": "Se 55%, Cu 43%; stretches Cu–Se"}, {"frequency_cm-1": 211, "symmetry": "A1", "allowed_in": "Raman", "gruneisen_parameter": 1.3, "slope_cm-1_per_GPa": 3.9, "kinetic_energy_and_motion": "As 54%, Se 43%"}, {"frequency_cm-1": 215, "symmetry": "E", "allowed_in": "Raman and infrared", "gruneisen_parameter": 1.91, "slope_cm-1_per_GPa": 5.8, "kinetic_energy_and_motion": "Se 54%, Ga 46%"}, {"frequency_cm-1": 251, "symmetry": "B2", "allowed_in": "Raman and infrared", "gruneisen_parameter": 1.1, "slope_cm-1_per_GPa": 3.9, "kinetic_energy_and_motion": "Ga 78%, Se 21%"}, {"frequency_cm-1": 254, "symmetry": "E", "allowed_in": "Raman and infrared", "gruneisen_parameter": 1.46, "slope_cm-1_per_GPa": 5.2, "kinetic_energy_and_motion": "As 56%, Ga 44%; stretches Ga–As"}, {"frequency_cm-1": 265, "symmetry": "E", "allowed_in": "Raman and infrared", "gruneisen_parameter": 1.23, "slope_cm-1_per_GPa": 4.6, "kinetic_energy_and_motion": "As 52%, Ga 48%; stretches Ga–As"}, {"frequency_cm-1": 273, "symmetry": "B2", "allowed_in": "Raman and infrared", "gruneisen_parameter": 1.1, "slope_cm-1_per_GPa": 4.2, "kinetic_energy_and_motion": "Ga 53%, As 47%; stretches Ga–As"}, {"frequency_cm-1": 277, "symmetry": "A1", "allowed_in": "Raman", "gruneisen_parameter": 1.06, "slope_cm-1_per_GPa": 4.2, "kinetic_energy_and_motion": "Ga 57%, As 27%, Se 15%; stretches Ga–As"}], "bulk_modulus_GPa": 71, "percent_change_of_axes_for_1_percent_of_volume": {"a": 0.33, "c": 0.34}}, "ground_state": {"method": "r²SCAN", "program": "dft", "energy_above_hull_meV_per_atom": 9, "magnetic_order": "none"}, "notes_on_the_results": {"notes": ["A separate calculation of its harmonic spectrum, by frozen waves, found no imaginary mode at its own wavevectors."]}, "run_times": {"this_property": ["r²SCAN relaxation in a fixed cell, 5 runs (8 atoms, 200 k-points): from 14 s (1 step) to 30 s (4 steps) on 4 vCPUs (AMD EPYC), summing to 1.9 min.", "r²SCAN DFPT Γ-point phonons with their ground state, 4 runs (8 atoms): from 36 s (200 k-points) to 2.0 min (864 k-points) on 16 vCPUs (AMD EPYC), summing to 5.8 min.", "Together these used 1.7 vCPU-hours."]}}